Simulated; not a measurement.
{"formula": "BaZnSn", "space_group": "P6_3/mmc", "property": "Seebeck coefficient against doping and temperature", "of": {"carriers": "holes"}, "method": {"name": "Boltzmann equation at a constant relaxation time, on HSE06's bands with spin–orbit coupling, as our own script fitted them to its levels and r²SCAN's", "program": "The DFT code and BoltzTraP2 26.3.1", "known_error": "In our tests on five undoped semimetals at 300 K, it had the wrong sign in two, and missed the measured coefficients by 8 to 79 μV/K, while it gave another, Fe₂VAl, a false gap of about 1 eV. In later tests with the DFT code on ScAs and WSi₂, whose bands overlap by over 1 eV, it had the right signs, and missed their small coefficients by up to 7 μV/K. Our only test on a doped crystal whose bands overlap by over 0.1 eV in r²SCAN was Cu₃SbSe₄, which is really a semiconductor, and there it missed measured coefficients by up to 370 μV/K."}, "notes": ["BoltzTraP2 interpolated the bands from 631 k-points that symmetry leaves distinct, and misses further points near the edges by about 3 meV.", "Each mass is that of one parabolic band with as many holes and the same conductivity or Seebeck coefficient. Those are of the holes alone, and count the undoped crystal's own among them.", "The values without an axis are for grains of all orientations side by side.", "While one sign of carrier conducts, the coefficient depends on how the relaxation time changes with energy, and not on its length. The second set of values has scattering in proportion to the density of states, which in doped crystals missed measurements by more, nearly always falling short, and sometimes had the wrong sign. Among undoped semimetals it had the measured sign in CoSi, NbP, NbAs, TaAs and ScAs, but on r²SCAN's bands not in Fe₂VAl.", "Doping only moves the Fermi level in the static crystal's bands, which is crude at 10²¹ per cm³. Phonon drag and polarons are left out, and whether the crystal can be so doped or so heated isn't calculated."], "caution": "Some of these results are doubtful; see the notes after them.", "structure": {"cell": {"a": 4.692, "c": 9.977}, "sites": [["Ba", "2a", 0, 0, 0], ["Zn", "2c", "1/3", "2/3", 0.25], ["Sn", "2d", "1/3", "2/3", 0.75]], "relaxed_in": "r²SCAN", "starting_structure": "a measured one from the Crystallography Open Database"}, "values": {"seebeck_coefficient_microvolt_per_K": null}, "ground_state": {"method": "r²SCAN", "program": "dft", "energy_above_hull_meV_per_atom": 0, "magnetic_order": "none"}, "notes_on_the_results": {"notes": ["The fit to HSE06's levels misses by more than our check allows. So the figures are only a guide, and aren't counted as this crystal's values.", "The bands are r²SCAN's, corrected by a fit to HSE06's own levels at 81 k-points. Near the edges the fit misses a point that is left out of it by about 41 meV, on average.", "The bands have an overlap of 0.62 eV, against an overlap of 0.71 eV in r²SCAN with spin–orbit coupling. A narrow gap or an overlap can change much with the method, and these results with it.", "Within 0.3 eV of their top, the valence bands have maxima at Γ (one valley).", "If the real crystal has a gap, even HSE06 may leave it too narrow or closed, since the structure was relaxed without one, which can move the bonds that set it.", "The undoped crystal's own electrons and holes change the coefficient by 10 μV/K or more up to 10²⁰ per cm³ at 300 K, up to 10²⁰ at 600 K and up to 10²⁰ at 900 K, and the second set's often at heavier doping and lower temperature too. Those values, of which some even have their sign reversed, hang on the overlap, and on giving electrons and holes the same relaxation time.", "The undoped values hang on the overlap, and the coefficient above all on the assumption that electrons and holes have the same relaxation time. At 300, 600 and 900 K the two sets disagree even in its sign, so the bands alone don't settle it.", "The highest power factor is sought among the dopings of 10¹⁷ to 10²¹ per cm³ that give the coefficient the carriers' own sign, and leave the Fermi level within 0.5 eV of the overlap. At 600 and 900 K it is still rising at one of those limits. At 300, 600 and 900 K its coefficient is under 100 μV/K in size, so the carriers' own conduction of heat would leave a poor thermoelectric."]}, "run_times": {"this_property": ["r²SCAN+SOC single point with band energies, 9 runs (6 atoms, 405 k-points): from 12 s (bands at 8 k-points) to 76 s (bands at 158 k-points) on 16 vCPUs (AMD EPYC), summing to 4.2 min.", "Gaussian-process model of a hybrid's correction to the bands, 5 runs: 1 to 2 s each on 4 vCPUs, summing to 9 s.", "HSE06+SOC single point with band energies, 4 runs (6 atoms, 32 k-points, light settings): from 5.8 min (bands at 17 k-points) to 8.1 min (bands at 22 k-points) on 16 vCPUs (AMD EPYC), summing to 29 min.", "BoltzTraP2, band interpolation and Boltzmann transport (6 atoms, 9 bands, 631 irreducible k-points): 23 s on 4 vCPUs (Intel Xeon).", "BoltzTraP2, band interpolation and search for valleys (6 atoms, 9 bands, 631 irreducible k-points): 19 s on 4 vCPUs (Intel Xeon).", "Together these used 8.8 vCPU-hours."]}}